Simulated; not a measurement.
{"formula": "CdSiP2", "space_group": "I-42d", "property": "pair of antisites", "of": {"defect": "Cd and Si on each other's sites", "charge": 0}, "method": {"name": "r²SCAN supercell, relaxed in a fixed cell", "program": "dft", "known_error": "It wasn't checked against measurement; in seven tests a larger cell changed it by up to 0.34 eV, and may change it by more where the two atoms aren't neighbours or leave their sites."}, "notes": ["Two nearby atoms of unlike elements, from among Cd and Si, were exchanged in a supercell of 64 atoms that repeats every 11.4 Å, and all atoms were relaxed in the fixed cell.", "Only the neutral defect was calculated, though in a crystal with a gap a charged one may cost less.", "The remaining notes are on the crystal's structure and ground state.", "The gap in r²SCAN is typically 20 to 30% too narrow, by our tests."], "structure": {"cell": {"a": 5.694, "c": 10.482}, "sites": [["Cd", "4a", 0, 0, 0], ["Si", "4b", 0, 0, 0.5], ["P", "8d", 0.2962, 0.25, 0.125]], "relaxed_in": "r²SCAN", "starting_structure": "a calculated one from the Open Quantum Materials Database"}, "values": {"energy_to_exchange_two_nearby_atoms_eV": 2.14}, "ground_state": {"method": "r²SCAN", "program": "dft", "energy_above_hull_meV_per_atom": 0, "magnetic_order": "none"}, "notes_on_the_results": {"notes": ["The cheapest pair is Cd–Si (4.03 Å), whose exchange takes 2.14 eV.", "The mean distance to the atoms that were nearest to each site goes from 2.57 to 2.33 Å with Si on Cd's site (4 P) and from 2.26 to 2.49 Å with Cd on Si's site (4 P).", "The crystal's gap in r²SCAN is 1.61 eV, and the swap leaves no level deep in it, and no free electrons or holes. Its filled levels lie up to about 0.2 eV above the valence band.", "A learned potential (PET-OMat) gave DFT its first guesses, and found no other low minimum by pushing the atoms around this pair, leaving aside any in which it goes back. Also relaxed: Cd–Si (3.87 Å), 0.16 eV higher."]}, "run_times": {"this_property": ["The learned potential PET-OMat, relaxations of a supercell with an antisite pair (64 atoms, 2 defect positions): 22 s on 16 vCPUs (Intel Xeon).", "r²SCAN relaxation in a fixed cell, 3 runs (64 atoms, 9 k-points, 4 steps): 23 to 37 s each on 16 vCPUs (AMD EPYC), summing to 94 s.", "r²SCAN single point, 5 runs (64 atoms): from 34 s (16 k-points) to 49 s (9 k-points, spin-polarised) on 16 vCPUs (AMD EPYC), summing to 3.6 min.", "r²SCAN single point, 2 runs (8 atoms): 7 s (72 k-points) and 8 s (128 k-points) on 4 vCPUs (AMD EPYC).", "Together these used 89 vCPU-minutes.", "Its runs, timed or not, include those on the perfect crystal."]}}